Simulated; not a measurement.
{"formula": "Na3LiPa2S6", "space_group": "C2/m", "property": "orbital make-up of the electronic states", "method": {"name": "r²SCAN, with Löwdin's projections of the states", "program": "our DFT code", "known_error": "In our tests on 61 crystals, our DFT code and VASP agreed within 0.05 eV on a centre and 1 point on a share nine times in ten, but another choice of orbitals often changes a share by 10 to 60% of itself, and typically moves a centre by 0.1 eV, or by 0.3 for an early metal's d and 0.7 for a metal's p."}, "notes": ["Our DFT code projects the states on free atoms' orbitals, made orthogonal by Löwdin's method, and our own script averages over energy, so counts and shares are approximate.", "A shell's centre is the mean energy of the middle 80% of its filled states, over all its element's atoms, and its marks are the means around their 10% and 90% points. Its count includes its share of the bonds, so a formally empty shell has one too.", "Energies are from the valence-band top, and states are counted down to −12 eV, or −17 for Pa 6d and S 3p. A shell may have gaps between its marks, so its centre is a mean and needn't be a level. Weight in a distant band can pull a mark far out, and the centre too.", "In reality the 5f states of Pa are much changed by spin–orbit coupling and by correlation, which are left out, so their figures are only a rough guide.", "The shares of the highest filled and the lowest empty state are means over any states that are degenerate with them. Those within 0.3 eV can differ, since a flatter band nearby can outweigh that state.", "The rest of the states lies in shells that aren't named, such as most elements' outer s, or in no orbital, as between the atoms. Most metals' empty p shells aren't projected on, so their neighbours' counts and shares take in part of that weight.", "The d shell of Pa is wide enough to take in part of the neighbours' states, so its weight in the filled states can be too high.", "The remaining notes are on the crystal's structure and ground state.", "Few compounds of Pa have been made, so a missing competing phase is likelier than usual.", "A partly filled 5f shell has several states in r²SCAN, and a calculation can end in one that is up to 0.1 eV per atom above the lowest, with another gap and another ranking of the magnetic orders.", "r²SCAN puts the filled 5f levels of protactinium too high and the empty ones too low, so the real gap may be much wider than r²SCAN's.", "With spin–orbit coupling a gap in r²SCAN is usually too narrow, so it needn't be nearer the real one than the gap without.", "r²SCAN can choose the wrong magnetic order, or give one to a crystal that really has none."], "caution": "The crystal's structure or ground state is in some doubt; see the notes after the results.", "values": {"filled_shells": {"Pa 6d": {"electrons_per_atom": 2.4, "centre_eV": null, "lower_mark_eV": null, "upper_mark_eV": -3.2}, "Pa 5f": {"electrons_per_atom": 1.8, "centre_eV": -1.26, "lower_mark_eV": -3.5, "upper_mark_eV": 0.0}, "S 3p": {"electrons_per_atom": 4.8, "centre_eV": -3.46, "lower_mark_eV": -4.6, "upper_mark_eV": -2.5}}, "shares_within_0.3_eV_of_the_valence_band_top_percent": {"Pa 5f": 98, "Pa 6d": 1, "S 3p": 1}, "shares_within_0.3_eV_of_the_conduction_band_bottom_percent": {"Pa 5f": 72, "Pa 6d": 19, "S 3p": 4, "the rest": 5}, "shares_of_the_highest_filled_state_percent": {"Pa 5f": 98, "S 3p": 1, "Pa 6d": 1}, "shares_of_the_lowest_empty_state_percent": {"Pa 5f": 61, "Pa 6d": 25, "S 3p": 4, "the rest": 10}}, "structure": {"cell": {"a": 6.967, "b": 12.056, "c": 6.985, "beta": 109.41}, "sites": [["Na", "2a", 0, 0, 0], ["Na", "4g", 0, 0.3381, 0], ["Li", "2d", 0, 0.5, 0.5], ["Pa", "4h", 0, 0.1671, 0.5], ["S", "4i", 0.2338, 0, 0.7302], ["S", "8j", 0.2481, 0.3286, 0.7293]], "relaxed_in": "r²SCAN", "starting_structure": "a calculated one from the Alexandria database"}, "ground_state": {"method": "r²SCAN", "program": "our DFT code", "energy_above_hull_meV_per_atom": 1, "magnetic_order": "antiferromagnetic"}, "notes_on_the_results": {"notes": ["Part of Pa 6d lies far down, among the s bands, which pull its lower mark down to −13.3 eV, and can pull its centre too, which comes out at −5.53 eV, so neither is given as a value.", "The remaining notes are on the crystal's structure and ground state.", "The ground state's moments on protactinium are the spins alone, without the orbital moments that spin–orbit coupling brings. The real moments on protactinium, and their order, may be quite different, or they may vanish."]}, "run_times": {"this_property": ["Our DFT code, r²SCAN single point with density of states (12 atoms, 5×5×5 k-mesh, 900-point k-mesh for the density of states, spin-polarised): 3.1 min on 16 vCPUs (Intel Xeon)."]}}